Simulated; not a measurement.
{"series": "Single H atoms in oxygen vacancies in amorphous In–Sn–Zn oxide (In:Sn:Zn = 1:1:1)", "what_changes": "the site, named by the metals about the O that was taken out", "about": "These values are gathered from the members' own records, and the series may have further members that aren't given here. A pair of members is compared in the methods that have both. The methods disagree on it if two put it in opposite orders, each by more than any stated margin, and it's otherwise too close to tell if one is within that margin. Signs are counted likewise. A percentage is null where the mean size is within the margin. Agreement between methods doesn't show that they're right.", "quantities": [{"quantity": "the level (+1/−1) from the conduction edge, in eV", "methods_and_checks": ["Plane-wave PAW DFT, in periodic amorphous cells of 52 to 72 metal atoms that a learned potential quenched and r²SCAN relaxed. r²SCAN found the structures, and the hybrids are single points there. DD-PBE0 has 1/ε∞ of exact exchange, and HISS is a double range-separated hybrid. \"HSE06, relaxed\" is no single point, but has each structure converged again in HSE06. At each charge DFT relaxed starting structures about the site, and for a full shell that stayed there a learned potential proposed more. The lowest form at the site was taken, which needn't be the lowest in the cell. Where hops were searched, it then settled, step by step, into any lower minimum that it reaches with its electrons kept, either over less than 0.2 eV or, if that minimum is no hop away, by a way no higher than its lowest hop. Values are for the settled form unless they say otherwise. Only forms with the H on metal were searched, and a hydroxyl beside trapped electrons may lie lower, as one did by 1.1 eV in r²SCAN in a cell of amorphous SnO₂. Further electrons count as the defect's if a metal within 4.2 Å of the H has a good share of them, so their trap may be a new bond beside it. Some starts at −1 moved metals, an O or the H by 1 to 3 Å to make room for one, and how fast such a form arises is unknown. The learned potential followed up only the first round of those starts, and only where that gave a new or lower form. A formation energy has the Fermi level at the conduction edge, counts O from ½O₂ and H from ½H₂ at rest, and has Kumagai and Oba's correction for a charge's images. A level (q/q′) is the Fermi level at which those charges tie. Levels are counted from the same method's conduction edge in the perfect cell, with its atoms at rest, so a negative one is in the gap and a positive one in the band. A site that has no such form, as one that traps nothing, has no value. A random sample of defects was repeated, across some tens of amorphous oxides of In or Sn with various other cations. From each method's conduction edge, 136 levels lay on average 0.53 eV higher in r²SCAN than in the RPA with G₀W₀'s edge, and 0.38 higher in HSE06 (20 and 14% of G₀W₀'s gap). DD-PBE0's and HISS's differed from the RPA's by 2 and 4% of it (root mean squares), though their gaps are 19 and 23% wider. None of those was a one-electron level, or that of a hydroxyl's own search. Shallow forms may ionise in a larger cell. Nothing that this method gives for defects in this film has been checked against measurements. Against six measured amorphous oxides with Sn or Mg, HSE06's gaps were on average 31% too narrow, and HISS's and DD-PBE0's 12 and 15% off (root mean squares). What follows is of the same method in oxides of In, Ga and Zn alone. We found no measured thermodynamic level or formation energy of this defect in an amorphous film, so those and their trends with composition are unchecked. In crystalline ZnO, r²SCAN makes H on an O site a shallow donor, as is observed. Five of hydrogen's harmonic wavenumbers in crystalline ZnO and In₂O₃ were 5.3% from measured ones in r²SCAN (root mean square, with the stretches' anharmonicity taken out), which just misses our bar of 5%. This defect's two were 8% low and 5% high. HSE06's gap of amorphous InGaZnO₄ is 21% under measured ones, and DD-PBE0's and HISS's are 8 to 9% over."], "members": [{"member": "cell 1, site 133 (In2SnZn)", "note": "Its trapped form is shallow in r²SCAN.", "r²SCAN": 1.12, "HSE06": 1.01, "DD-PBE0": 0.7, "HISS": 0.8}, {"member": "cell 1, site 87 (InSn3)", "note": "Its trapped form is shallow in r²SCAN.", "r²SCAN": 0.93, "HSE06": 0.75, "DD-PBE0": 0.42, "HISS": 0.41, "HSE06, relaxed": 0.69}, {"member": "cell 2, site 104 (In2Sn)", "note": "Its trapped form is shallow in r²SCAN.", "r²SCAN": 0.61, "HSE06": 0.43, "DD-PBE0": 0.1, "HISS": 0.09, "HSE06, relaxed": 0.38}, {"member": "cell 2, site 137 (In2SnZn)", "note": "Its trapped form is shallow in r²SCAN.", "r²SCAN": 0.54, "HSE06": 0.32, "DD-PBE0": 0.0, "HISS": -0.03, "HSE06, relaxed": 0.27}, {"member": "cell 3, site 120 (InSnZn2)", "note": "Its trapped form is shallow in r²SCAN.", "r²SCAN": 1.16, "HSE06": 1.01, "DD-PBE0": 0.69, "HISS": 0.7, "HSE06, relaxed": 0.95}, {"member": "cell 3, site 132 (InSn2)", "note": "Its trapped form is shallow in r²SCAN.", "r²SCAN": 0.42, "HSE06": 0.13, "DD-PBE0": -0.2, "HSE06, relaxed": 0.09}, {"member": "cell 4, site 146 (In3Sn)", "note": "Its trapped form is shallow in r²SCAN.", "r²SCAN": 0.74, "HSE06": 0.52, "DD-PBE0": 0.2, "HISS": 0.14}, {"member": "cell 4, site 62 (Sn3Zn)", "note": "Its trapped form is shallow in r²SCAN.", "r²SCAN": 1.03, "HSE06": 0.79, "HSE06, relaxed": 0.74}, {"member": "cell 5, site 131 (InSn2)", "r²SCAN": 1.39, "HSE06": 1.3, "DD-PBE0": 0.98, "HISS": 1.12, "HSE06, relaxed": 1.25}, {"member": "cell 5, site 149 (InSn2)", "note": "Its trapped form is shallow in r²SCAN.", "r²SCAN": 0.93, "HSE06": 0.76, "DD-PBE0": 0.43, "HISS": 0.44, "HSE06, relaxed": 0.7}, {"member": "cell 6, site 109 (In2Sn)", "note": "Its trapped form is shallow in r²SCAN.", "r²SCAN": 0.94, "HSE06": 0.75, "DD-PBE0": 0.43, "HISS": 0.44, "HSE06, relaxed": 0.7}, {"member": "cell 6, site 113 (In3Sn)", "note": "Its trapped form is shallow in r²SCAN.", "HSE06": 1.28, "DD-PBE0": 0.96, "HISS": 1.04, "HSE06, relaxed": 1.23}]}, {"quantity": "the level (+1/−1) from the conduction edge once each charge has made the most downhill of its lowest few hops, if any, in eV", "methods_and_checks": ["Plane-wave PAW DFT, in periodic amorphous cells of 52 to 72 metal atoms that a learned potential quenched and r²SCAN relaxed. r²SCAN found the structures, and the hybrids are single points there. DD-PBE0 has 1/ε∞ of exact exchange, and HISS is a double range-separated hybrid. \"HSE06, relaxed\" is no single point, but has each structure converged again in HSE06. At each charge DFT relaxed starting structures about the site, and for a full shell that stayed there a learned potential proposed more. The lowest form at the site was taken, which needn't be the lowest in the cell. Where hops were searched, it then settled, step by step, into any lower minimum that it reaches with its electrons kept, either over less than 0.2 eV or, if that minimum is no hop away, by a way no higher than its lowest hop. Values are for the settled form unless they say otherwise. Only forms with the H on metal were searched, and a hydroxyl beside trapped electrons may lie lower, as one did by 1.1 eV in r²SCAN in a cell of amorphous SnO₂. Further electrons count as the defect's if a metal within 4.2 Å of the H has a good share of them, so their trap may be a new bond beside it. Some starts at −1 moved metals, an O or the H by 1 to 3 Å to make room for one, and how fast such a form arises is unknown. The learned potential followed up only the first round of those starts, and only where that gave a new or lower form. A formation energy has the Fermi level at the conduction edge, counts O from ½O₂ and H from ½H₂ at rest, and has Kumagai and Oba's correction for a charge's images. A level (q/q′) is the Fermi level at which those charges tie. Levels are counted from the same method's conduction edge in the perfect cell, with its atoms at rest, so a negative one is in the gap and a positive one in the band. A site that has no such form, as one that traps nothing, has no value. A random sample of defects was repeated, across some tens of amorphous oxides of In or Sn with various other cations. From each method's conduction edge, 136 levels lay on average 0.53 eV higher in r²SCAN than in the RPA with G₀W₀'s edge, and 0.38 higher in HSE06 (20 and 14% of G₀W₀'s gap). DD-PBE0's and HISS's differed from the RPA's by 2 and 4% of it (root mean squares), though their gaps are 19 and 23% wider. None of those was a one-electron level, or that of a hydroxyl's own search. Shallow forms may ionise in a larger cell. Nothing that this method gives for defects in this film has been checked against measurements. Against six measured amorphous oxides with Sn or Mg, HSE06's gaps were on average 31% too narrow, and HISS's and DD-PBE0's 12 and 15% off (root mean squares). What follows is of the same method in oxides of In, Ga and Zn alone. We found no measured thermodynamic level or formation energy of this defect in an amorphous film, so those and their trends with composition are unchecked. In crystalline ZnO, r²SCAN makes H on an O site a shallow donor, as is observed. Five of hydrogen's harmonic wavenumbers in crystalline ZnO and In₂O₃ were 5.3% from measured ones in r²SCAN (root mean square, with the stretches' anharmonicity taken out), which just misses our bar of 5%. This defect's two were 8% low and 5% high. HSE06's gap of amorphous InGaZnO₄ is 21% under measured ones, and DD-PBE0's and HISS's are 8 to 9% over."], "members": [{"member": "cell 1, site 133 (In2SnZn)", "note": "Its trapped form is shallow in r²SCAN.", "r²SCAN": 1.12, "HSE06": 1.01, "DD-PBE0": 0.7, "HISS": 0.8}, {"member": "cell 1, site 87 (InSn3)", "note": "Its trapped form is shallow in r²SCAN.", "r²SCAN": 1.06, "HSE06": 0.89, "DD-PBE0": 0.54, "HISS": 0.42, "HSE06, relaxed": 0.85}, {"member": "cell 2, site 104 (In2Sn)", "note": "Its trapped form is shallow in r²SCAN.", "r²SCAN": 1.06, "HSE06": 0.88, "DD-PBE0": 0.55, "HISS": 0.42, "HSE06, relaxed": 0.83}, {"member": "cell 2, site 137 (In2SnZn)", "note": "Its trapped form is shallow in r²SCAN.", "r²SCAN": 0.84, "HSE06": 0.63, "DD-PBE0": 0.3, "HISS": 0.16, "HSE06, relaxed": 0.58}, {"member": "cell 3, site 120 (InSnZn2)", "note": "Its trapped form is shallow in r²SCAN.", "r²SCAN": 1.24, "HSE06": 1.14, "DD-PBE0": 0.82, "HISS": 0.79}, {"member": "cell 3, site 132 (InSn2)", "note": "Its trapped form is shallow in r²SCAN.", "r²SCAN": 0.76, "HSE06": 0.52, "HISS": -0.05, "HSE06, relaxed": 0.49}, {"member": "cell 4, site 146 (In3Sn)", "note": "Its trapped form is shallow in r²SCAN.", "r²SCAN": 0.74, "HSE06": 0.52, "DD-PBE0": 0.2, "HISS": 0.14}, {"member": "cell 4, site 62 (Sn3Zn)", "note": "Its trapped form is shallow in r²SCAN.", "r²SCAN": 1.11, "HSE06": 0.92, "DD-PBE0": 0.59, "HISS": 0.41}, {"member": "cell 5, site 131 (InSn2)", "r²SCAN": 1.39, "HSE06": 1.3, "DD-PBE0": 0.98, "HISS": 1.12, "HSE06, relaxed": 1.25}, {"member": "cell 5, site 149 (InSn2)", "note": "Its trapped form is shallow in r²SCAN.", "r²SCAN": 1.2, "DD-PBE0": 0.72, "HISS": 0.7, "HSE06, relaxed": 0.98}, {"member": "cell 6, site 109 (In2Sn)", "note": "Its trapped form is shallow in r²SCAN.", "r²SCAN": 1.01, "HSE06": 0.87, "DD-PBE0": 0.54, "HISS": 0.49, "HSE06, relaxed": 0.81}, {"member": "cell 6, site 113 (In3Sn)", "note": "Its trapped form is shallow in r²SCAN.", "r²SCAN": 1.52, "HSE06": 1.37, "DD-PBE0": 1.04, "HISS": 0.97, "HSE06, relaxed": 1.33}]}, {"quantity": "the formation energy at charge +1, in eV", "methods_and_checks": ["Plane-wave PAW DFT, in periodic amorphous cells of 52 to 72 metal atoms that a learned potential quenched and r²SCAN relaxed. r²SCAN found the structures, and the hybrids are single points there. DD-PBE0 has 1/ε∞ of exact exchange, and HISS is a double range-separated hybrid. \"HSE06, relaxed\" is no single point, but has each structure converged again in HSE06. At each charge DFT relaxed starting structures about the site, and for a full shell that stayed there a learned potential proposed more. The lowest form at the site was taken, which needn't be the lowest in the cell. Where hops were searched, it then settled, step by step, into any lower minimum that it reaches with its electrons kept, either over less than 0.2 eV or, if that minimum is no hop away, by a way no higher than its lowest hop. Values are for the settled form unless they say otherwise. Only forms with the H on metal were searched, and a hydroxyl beside trapped electrons may lie lower, as one did by 1.1 eV in r²SCAN in a cell of amorphous SnO₂. Further electrons count as the defect's if a metal within 4.2 Å of the H has a good share of them, so their trap may be a new bond beside it. Some starts at −1 moved metals, an O or the H by 1 to 3 Å to make room for one, and how fast such a form arises is unknown. The learned potential followed up only the first round of those starts, and only where that gave a new or lower form. A formation energy has the Fermi level at the conduction edge, counts O from ½O₂ and H from ½H₂ at rest, and has Kumagai and Oba's correction for a charge's images. A level (q/q′) is the Fermi level at which those charges tie. Levels are counted from the same method's conduction edge in the perfect cell, with its atoms at rest, so a negative one is in the gap and a positive one in the band. A site that has no such form, as one that traps nothing, has no value. A random sample of defects was repeated, across some tens of amorphous oxides of In or Sn with various other cations. From each method's conduction edge, 136 levels lay on average 0.53 eV higher in r²SCAN than in the RPA with G₀W₀'s edge, and 0.38 higher in HSE06 (20 and 14% of G₀W₀'s gap). DD-PBE0's and HISS's differed from the RPA's by 2 and 4% of it (root mean squares), though their gaps are 19 and 23% wider. None of those was a one-electron level, or that of a hydroxyl's own search. Shallow forms may ionise in a larger cell. Nothing that this method gives for defects in this film has been checked against measurements. Against six measured amorphous oxides with Sn or Mg, HSE06's gaps were on average 31% too narrow, and HISS's and DD-PBE0's 12 and 15% off (root mean squares). What follows is of the same method in oxides of In, Ga and Zn alone. We found no measured thermodynamic level or formation energy of this defect in an amorphous film, so those and their trends with composition are unchecked. In crystalline ZnO, r²SCAN makes H on an O site a shallow donor, as is observed. Five of hydrogen's harmonic wavenumbers in crystalline ZnO and In₂O₃ were 5.3% from measured ones in r²SCAN (root mean square, with the stretches' anharmonicity taken out), which just misses our bar of 5%. This defect's two were 8% low and 5% high. HSE06's gap of amorphous InGaZnO₄ is 21% under measured ones, and DD-PBE0's and HISS's are 8 to 9% over."], "members": [{"member": "cell 1, site 133 (In2SnZn)", "r²SCAN": 3.0, "HSE06": 2.96, "DD-PBE0": 3.28, "HISS": 3.51, "HSE06, relaxed": 3.0}, {"member": "cell 1, site 87 (InSn3)", "r²SCAN": 3.17, "HSE06": 3.13, "DD-PBE0": 3.47, "HISS": 3.81, "HSE06, relaxed": 3.18}, {"member": "cell 2, site 104 (In2Sn)", "r²SCAN": 2.66, "HSE06": 2.6, "DD-PBE0": 2.94, "HISS": 3.17, "HSE06, relaxed": 2.66}, {"member": "cell 2, site 137 (In2SnZn)", "r²SCAN": 2.96, "HSE06": 2.9, "DD-PBE0": 3.23, "HISS": 3.44, "HSE06, relaxed": 2.95}, {"member": "cell 3, site 120 (InSnZn2)", "r²SCAN": 2.94, "HSE06": 2.95, "DD-PBE0": 3.29, "HISS": 3.64, "HSE06, relaxed": 2.98}, {"member": "cell 3, site 132 (InSn2)", "r²SCAN": 3.08, "HSE06": 3.08, "DD-PBE0": 3.43, "HISS": 3.79, "HSE06, relaxed": 3.13}, {"member": "cell 4, site 146 (In3Sn)", "r²SCAN": 2.52, "HSE06": 2.47, "DD-PBE0": 2.8, "HISS": 3.13, "HSE06, relaxed": 2.54}, {"member": "cell 4, site 62 (Sn3Zn)", "r²SCAN": 3.38, "HSE06": 3.47, "DD-PBE0": 3.81, "HISS": 4.34, "HSE06, relaxed": 3.53}, {"member": "cell 5, site 131 (InSn2)", "r²SCAN": 2.75, "HSE06": 2.73, "DD-PBE0": 3.07, "HISS": 3.37, "HSE06, relaxed": 2.77}, {"member": "cell 5, site 149 (InSn2)", "r²SCAN": 3.0, "HSE06": 2.95, "DD-PBE0": 3.29, "HISS": 3.55, "HSE06, relaxed": 2.99}, {"member": "cell 6, site 109 (In2Sn)", "r²SCAN": 2.81, "HSE06": 2.82, "DD-PBE0": 3.16, "HISS": 3.55, "HSE06, relaxed": 2.88}, {"member": "cell 6, site 113 (In3Sn)", "r²SCAN": 2.88, "HSE06": 2.92, "DD-PBE0": 3.27, "HISS": 3.59, "HSE06, relaxed": 2.98}], "agreement": {"margin": 0.05, "all methods": {"on_each_member's_sign": {"agree": 12, "disagree": 0}, "on_each_pair's_order": {"agree": 50, "disagree": 5, "too_close_to_tell": 11}}, "HSE06 against r²SCAN": {"on_each_member's_sign": {"agree": 12, "disagree": 0}, "on_each_pair's_order": {"agree": 55, "disagree": 0, "too_close_to_tell": 11}, "mean_difference": -0.0142, "mean_absolute_difference_as_percent_of_the_mean_size": 1.3, "mean_absolute_difference_in_changes_between_members_as_percent_of_their_mean_size": 19.3}, "DD-PBE0 against r²SCAN": {"on_each_member's_sign": {"agree": 12, "disagree": 0}, "on_each_pair's_order": {"agree": 55, "disagree": 0, "too_close_to_tell": 11}, "mean_difference": 0.324, "mean_absolute_difference_as_percent_of_the_mean_size": 11.1, "mean_absolute_difference_in_changes_between_members_as_percent_of_their_mean_size": 21.4}, "HISS against r²SCAN": {"on_each_member's_sign": {"agree": 12, "disagree": 0}, "on_each_pair's_order": {"agree": 50, "disagree": 5, "too_close_to_tell": 11}, "mean_difference": 0.645, "mean_absolute_difference_as_percent_of_the_mean_size": 22.0, "mean_absolute_difference_in_changes_between_members_as_percent_of_their_mean_size": 55.6}, "HSE06, relaxed against r²SCAN": {"on_each_member's_sign": {"agree": 12, "disagree": 0}, "on_each_pair's_order": {"agree": 55, "disagree": 0, "too_close_to_tell": 11}, "mean_difference": 0.0367, "mean_absolute_difference_as_percent_of_the_mean_size": 1.4, "mean_absolute_difference_in_changes_between_members_as_percent_of_their_mean_size": 20.2}}}, {"quantity": "the formation energy at charge −1, in eV", "methods_and_checks": ["Plane-wave PAW DFT, in periodic amorphous cells of 52 to 72 metal atoms that a learned potential quenched and r²SCAN relaxed. r²SCAN found the structures, and the hybrids are single points there. DD-PBE0 has 1/ε∞ of exact exchange, and HISS is a double range-separated hybrid. \"HSE06, relaxed\" is no single point, but has each structure converged again in HSE06. At each charge DFT relaxed starting structures about the site, and for a full shell that stayed there a learned potential proposed more. The lowest form at the site was taken, which needn't be the lowest in the cell. Where hops were searched, it then settled, step by step, into any lower minimum that it reaches with its electrons kept, either over less than 0.2 eV or, if that minimum is no hop away, by a way no higher than its lowest hop. Values are for the settled form unless they say otherwise. Only forms with the H on metal were searched, and a hydroxyl beside trapped electrons may lie lower, as one did by 1.1 eV in r²SCAN in a cell of amorphous SnO₂. Further electrons count as the defect's if a metal within 4.2 Å of the H has a good share of them, so their trap may be a new bond beside it. Some starts at −1 moved metals, an O or the H by 1 to 3 Å to make room for one, and how fast such a form arises is unknown. The learned potential followed up only the first round of those starts, and only where that gave a new or lower form. A formation energy has the Fermi level at the conduction edge, counts O from ½O₂ and H from ½H₂ at rest, and has Kumagai and Oba's correction for a charge's images. A level (q/q′) is the Fermi level at which those charges tie. Levels are counted from the same method's conduction edge in the perfect cell, with its atoms at rest, so a negative one is in the gap and a positive one in the band. A site that has no such form, as one that traps nothing, has no value. A random sample of defects was repeated, across some tens of amorphous oxides of In or Sn with various other cations. From each method's conduction edge, 136 levels lay on average 0.53 eV higher in r²SCAN than in the RPA with G₀W₀'s edge, and 0.38 higher in HSE06 (20 and 14% of G₀W₀'s gap). DD-PBE0's and HISS's differed from the RPA's by 2 and 4% of it (root mean squares), though their gaps are 19 and 23% wider. None of those was a one-electron level, or that of a hydroxyl's own search. Shallow forms may ionise in a larger cell. Nothing that this method gives for defects in this film has been checked against measurements. Against six measured amorphous oxides with Sn or Mg, HSE06's gaps were on average 31% too narrow, and HISS's and DD-PBE0's 12 and 15% off (root mean squares). What follows is of the same method in oxides of In, Ga and Zn alone. We found no measured thermodynamic level or formation energy of this defect in an amorphous film, so those and their trends with composition are unchecked. In crystalline ZnO, r²SCAN makes H on an O site a shallow donor, as is observed. Five of hydrogen's harmonic wavenumbers in crystalline ZnO and In₂O₃ were 5.3% from measured ones in r²SCAN (root mean square, with the stretches' anharmonicity taken out), which just misses our bar of 5%. This defect's two were 8% low and 5% high. HSE06's gap of amorphous InGaZnO₄ is 21% under measured ones, and DD-PBE0's and HISS's are 8 to 9% over."], "members": [{"member": "cell 1, site 133 (In2SnZn)", "note": "Its trapped form is shallow in r²SCAN.", "r²SCAN": 5.24, "HSE06": 4.98, "DD-PBE0": 4.68, "HISS": 5.12}, {"member": "cell 1, site 87 (InSn3)", "note": "Its trapped form is shallow in r²SCAN.", "r²SCAN": 5.03, "HSE06": 4.62, "DD-PBE0": 4.31, "HISS": 4.63, "HSE06, relaxed": 4.56}, {"member": "cell 2, site 104 (In2Sn)", "note": "Its trapped form is shallow in r²SCAN.", "r²SCAN": 3.87, "HSE06": 3.46, "DD-PBE0": 3.14, "HISS": 3.35, "HSE06, relaxed": 3.42}, {"member": "cell 2, site 137 (In2SnZn)", "note": "Its trapped form is shallow in r²SCAN.", "r²SCAN": 4.03, "HSE06": 3.55, "DD-PBE0": 3.24, "HISS": 3.39, "HSE06, relaxed": 3.49}, {"member": "cell 3, site 120 (InSnZn2)", "note": "Its trapped form is shallow in r²SCAN.", "r²SCAN": 5.26, "HSE06": 4.96, "DD-PBE0": 4.66, "HISS": 5.04, "HSE06, relaxed": 4.89}, {"member": "cell 3, site 132 (InSn2)", "note": "Its trapped form is shallow in r²SCAN.", "r²SCAN": 3.92, "HSE06": 3.35, "DD-PBE0": 3.04, "HISS": 3.1, "HSE06, relaxed": 3.31}, {"member": "cell 4, site 146 (In3Sn)", "note": "Its trapped form is shallow in r²SCAN.", "r²SCAN": 4.0, "HSE06": 3.51, "DD-PBE0": 3.2, "HISS": 3.41, "HSE06, relaxed": 3.49}, {"member": "cell 4, site 62 (Sn3Zn)", "note": "Its trapped form is shallow in r²SCAN.", "r²SCAN": 5.43, "HSE06": 5.05, "DD-PBE0": 4.75, "HISS": 5.04, "HSE06, relaxed": 5.0}, {"member": "cell 5, site 131 (InSn2)", "r²SCAN": 5.52, "HSE06": 5.33, "DD-PBE0": 5.03, "HISS": 5.61, "HSE06, relaxed": 5.27}, {"member": "cell 5, site 149 (InSn2)", "note": "Its trapped form is shallow in r²SCAN.", "r²SCAN": 4.86, "HSE06": 4.46, "DD-PBE0": 4.15, "HISS": 4.44, "HSE06, relaxed": 4.4}, {"member": "cell 6, site 109 (In2Sn)", "note": "Its trapped form is shallow in r²SCAN.", "r²SCAN": 4.68, "HSE06": 4.32, "DD-PBE0": 4.02, "HISS": 4.42, "HSE06, relaxed": 4.28}, {"member": "cell 6, site 113 (In3Sn)", "note": "Its trapped form is shallow in r²SCAN.", "r²SCAN": 5.7, "HSE06": 5.48, "DD-PBE0": 5.19, "HISS": 5.68, "HSE06, relaxed": 5.44}], "agreement": {"margin": 0.05, "all methods": {"on_each_member's_sign": {"agree": 12, "disagree": 0}, "on_each_pair's_order": {"agree": 58, "disagree": 1, "too_close_to_tell": 7}}, "HSE06 against r²SCAN": {"on_each_member's_sign": {"agree": 12, "disagree": 0}, "on_each_pair's_order": {"agree": 62, "disagree": 0, "too_close_to_tell": 4}, "mean_difference": -0.372, "mean_absolute_difference_as_percent_of_the_mean_size": 7.8, "mean_absolute_difference_in_changes_between_members_as_percent_of_their_mean_size": 16.9}, "DD-PBE0 against r²SCAN": {"on_each_member's_sign": {"agree": 12, "disagree": 0}, "on_each_pair's_order": {"agree": 63, "disagree": 0, "too_close_to_tell": 3}, "mean_difference": -0.677, "mean_absolute_difference_as_percent_of_the_mean_size": 14.1, "mean_absolute_difference_in_changes_between_members_as_percent_of_their_mean_size": 17.8}, "HISS against r²SCAN": {"on_each_member's_sign": {"agree": 12, "disagree": 0}, "on_each_pair's_order": {"agree": 59, "disagree": 1, "too_close_to_tell": 6}, "mean_difference": -0.359, "mean_absolute_difference_as_percent_of_the_mean_size": 7.8, "mean_absolute_difference_in_changes_between_members_as_percent_of_their_mean_size": 39.7}, "HSE06, relaxed against r²SCAN": {"on_each_member's_sign": {"agree": 11, "disagree": 0}, "on_each_pair's_order": {"agree": 53, "disagree": 0, "too_close_to_tell": 2}, "mean_difference": -0.432, "mean_absolute_difference_as_percent_of_the_mean_size": 9.1, "mean_absolute_difference_in_changes_between_members_as_percent_of_their_mean_size": 15.5}}}, {"quantity": "the energy of filling the same site's vacancy from H₂, from charge 0 to +1, for each H and with electrons at the conduction edge, in eV", "methods_and_checks": ["Plane-wave PAW DFT, in periodic amorphous cells of 52 to 72 metal atoms that a learned potential quenched and r²SCAN relaxed. r²SCAN found the structures, and the hybrids are single points there. DD-PBE0 has 1/ε∞ of exact exchange, and HISS is a double range-separated hybrid. \"HSE06, relaxed\" is no single point, but has each structure converged again in HSE06. At each charge DFT relaxed starting structures about the site, and for a full shell that stayed there a learned potential proposed more. The lowest form at the site was taken, which needn't be the lowest in the cell. Where hops were searched, it then settled, step by step, into any lower minimum that it reaches with its electrons kept, either over less than 0.2 eV or, if that minimum is no hop away, by a way no higher than its lowest hop. Values are for the settled form unless they say otherwise. Only forms with the H on metal were searched, and a hydroxyl beside trapped electrons may lie lower, as one did by 1.1 eV in r²SCAN in a cell of amorphous SnO₂. Further electrons count as the defect's if a metal within 4.2 Å of the H has a good share of them, so their trap may be a new bond beside it. Some starts at −1 moved metals, an O or the H by 1 to 3 Å to make room for one, and how fast such a form arises is unknown. The learned potential followed up only the first round of those starts, and only where that gave a new or lower form. A formation energy has the Fermi level at the conduction edge, counts O from ½O₂ and H from ½H₂ at rest, and has Kumagai and Oba's correction for a charge's images. A level (q/q′) is the Fermi level at which those charges tie. Levels are counted from the same method's conduction edge in the perfect cell, with its atoms at rest, so a negative one is in the gap and a positive one in the band. A site that has no such form, as one that traps nothing, has no value. A random sample of defects was repeated, across some tens of amorphous oxides of In or Sn with various other cations. From each method's conduction edge, 136 levels lay on average 0.53 eV higher in r²SCAN than in the RPA with G₀W₀'s edge, and 0.38 higher in HSE06 (20 and 14% of G₀W₀'s gap). DD-PBE0's and HISS's differed from the RPA's by 2 and 4% of it (root mean squares), though their gaps are 19 and 23% wider. None of those was a one-electron level, or that of a hydroxyl's own search. Shallow forms may ionise in a larger cell. Nothing that this method gives for defects in this film has been checked against measurements. Against six measured amorphous oxides with Sn or Mg, HSE06's gaps were on average 31% too narrow, and HISS's and DD-PBE0's 12 and 15% off (root mean squares). What follows is of the same method in oxides of In, Ga and Zn alone. We found no measured thermodynamic level or formation energy of this defect in an amorphous film, so those and their trends with composition are unchecked. In crystalline ZnO, r²SCAN makes H on an O site a shallow donor, as is observed. Five of hydrogen's harmonic wavenumbers in crystalline ZnO and In₂O₃ were 5.3% from measured ones in r²SCAN (root mean square, with the stretches' anharmonicity taken out), which just misses our bar of 5%. This defect's two were 8% low and 5% high. HSE06's gap of amorphous InGaZnO₄ is 21% under measured ones, and DD-PBE0's and HISS's are 8 to 9% over."], "members": [{"member": "cell 1, site 133 (In2SnZn)", "r²SCAN": -0.8, "HSE06": -0.63, "DD-PBE0": -0.32, "HISS": -0.48, "HSE06, relaxed": -0.58}, {"member": "cell 1, site 87 (InSn3)", "note": "The bare vacancy is shallow in r²SCAN.", "r²SCAN": -0.68, "HSE06": -0.52, "DD-PBE0": -0.23, "HISS": -0.39, "HSE06, relaxed": -0.44}, {"member": "cell 2, site 104 (In2Sn)", "r²SCAN": -0.25, "HSE06": -0.12, "DD-PBE0": 0.18, "HISS": -0.03, "HSE06, relaxed": -0.07}, {"member": "cell 2, site 137 (In2SnZn)", "r²SCAN": -0.52, "HSE06": -0.39, "DD-PBE0": -0.08, "HISS": -0.29, "HSE06, relaxed": -0.34}, {"member": "cell 3, site 120 (InSnZn2)", "note": "The bare vacancy is shallow in r²SCAN.", "r²SCAN": -0.94, "HSE06": -0.69, "DD-PBE0": -0.39, "HISS": -0.46, "HSE06, relaxed": -0.61}, {"member": "cell 3, site 132 (InSn2)", "r²SCAN": -0.37, "HSE06": -0.21, "DD-PBE0": 0.1, "HISS": -0.08, "HSE06, relaxed": -0.16}, {"member": "cell 4, site 146 (In3Sn)", "note": "The bare vacancy is shallow in r²SCAN.", "r²SCAN": -0.69, "HSE06": -0.52, "DD-PBE0": -0.24, "HISS": -0.43}, {"member": "cell 4, site 62 (Sn3Zn)", "r²SCAN": -0.51, "HSE06": -0.18, "DD-PBE0": 0.14, "HISS": 0.23, "HSE06, relaxed": -0.11}, {"member": "cell 5, site 131 (InSn2)", "note": "The bare vacancy is shallow in r²SCAN.", "r²SCAN": -1.28, "HSE06": -1.21, "DD-PBE0": -0.94, "HISS": -1.27, "HSE06, relaxed": -1.13}, {"member": "cell 5, site 149 (InSn2)", "r²SCAN": 0.0}, {"member": "cell 6, site 109 (In2Sn)", "HSE06": -0.14, "DD-PBE0": 0.17, "HISS": 0.07, "HSE06, relaxed": -0.09}, {"member": "cell 6, site 113 (In3Sn)", "note": "The bare vacancy is shallow in r²SCAN.", "r²SCAN": -0.99, "HSE06": -0.85, "DD-PBE0": -0.56, "HISS": -0.91, "HSE06, relaxed": -0.79}]}, {"quantity": "the energy of filling the same site's vacancy from H₂, from charge +2 to +1, for each H and with electrons at the conduction edge, in eV", "methods_and_checks": ["Plane-wave PAW DFT, in periodic amorphous cells of 52 to 72 metal atoms that a learned potential quenched and r²SCAN relaxed. r²SCAN found the structures, and the hybrids are single points there. DD-PBE0 has 1/ε∞ of exact exchange, and HISS is a double range-separated hybrid. \"HSE06, relaxed\" is no single point, but has each structure converged again in HSE06. At each charge DFT relaxed starting structures about the site, and for a full shell that stayed there a learned potential proposed more. The lowest form at the site was taken, which needn't be the lowest in the cell. Where hops were searched, it then settled, step by step, into any lower minimum that it reaches with its electrons kept, either over less than 0.2 eV or, if that minimum is no hop away, by a way no higher than its lowest hop. Values are for the settled form unless they say otherwise. Only forms with the H on metal were searched, and a hydroxyl beside trapped electrons may lie lower, as one did by 1.1 eV in r²SCAN in a cell of amorphous SnO₂. Further electrons count as the defect's if a metal within 4.2 Å of the H has a good share of them, so their trap may be a new bond beside it. Some starts at −1 moved metals, an O or the H by 1 to 3 Å to make room for one, and how fast such a form arises is unknown. The learned potential followed up only the first round of those starts, and only where that gave a new or lower form. A formation energy has the Fermi level at the conduction edge, counts O from ½O₂ and H from ½H₂ at rest, and has Kumagai and Oba's correction for a charge's images. A level (q/q′) is the Fermi level at which those charges tie. Levels are counted from the same method's conduction edge in the perfect cell, with its atoms at rest, so a negative one is in the gap and a positive one in the band. A site that has no such form, as one that traps nothing, has no value. A random sample of defects was repeated, across some tens of amorphous oxides of In or Sn with various other cations. From each method's conduction edge, 136 levels lay on average 0.53 eV higher in r²SCAN than in the RPA with G₀W₀'s edge, and 0.38 higher in HSE06 (20 and 14% of G₀W₀'s gap). DD-PBE0's and HISS's differed from the RPA's by 2 and 4% of it (root mean squares), though their gaps are 19 and 23% wider. None of those was a one-electron level, or that of a hydroxyl's own search. Shallow forms may ionise in a larger cell. Nothing that this method gives for defects in this film has been checked against measurements. Against six measured amorphous oxides with Sn or Mg, HSE06's gaps were on average 31% too narrow, and HISS's and DD-PBE0's 12 and 15% off (root mean squares). What follows is of the same method in oxides of In, Ga and Zn alone. We found no measured thermodynamic level or formation energy of this defect in an amorphous film, so those and their trends with composition are unchecked. In crystalline ZnO, r²SCAN makes H on an O site a shallow donor, as is observed. Five of hydrogen's harmonic wavenumbers in crystalline ZnO and In₂O₃ were 5.3% from measured ones in r²SCAN (root mean square, with the stretches' anharmonicity taken out), which just misses our bar of 5%. This defect's two were 8% low and 5% high. HSE06's gap of amorphous InGaZnO₄ is 21% under measured ones, and DD-PBE0's and HISS's are 8 to 9% over."], "members": [{"member": "cell 1, site 133 (In2SnZn)", "r²SCAN": -0.22, "HSE06": -0.31, "DD-PBE0": -0.65, "HISS": -0.8, "HSE06, relaxed": -0.31}, {"member": "cell 1, site 87 (InSn3)", "r²SCAN": 0.1, "HSE06": 0.01, "DD-PBE0": -0.33, "HISS": -0.37, "HSE06, relaxed": -0.04}, {"member": "cell 2, site 104 (In2Sn)", "r²SCAN": 0.36, "HSE06": 0.26, "DD-PBE0": -0.07, "HISS": -0.13, "HSE06, relaxed": 0.23}, {"member": "cell 2, site 137 (In2SnZn)", "r²SCAN": -0.11, "HSE06": -0.4, "DD-PBE0": -0.74, "HSE06, relaxed": -0.41}, {"member": "cell 3, site 120 (InSnZn2)", "r²SCAN": 0.5, "HSE06": 0.34, "DD-PBE0": 0.0, "HISS": -0.14, "HSE06, relaxed": 0.33}, {"member": "cell 3, site 132 (InSn2)", "r²SCAN": -0.58, "HSE06": -0.68, "DD-PBE0": -1.02, "HISS": -1.17, "HSE06, relaxed": -0.7}, {"member": "cell 4, site 146 (In3Sn)", "r²SCAN": 0.54, "HSE06": 0.36, "DD-PBE0": 0.02, "HISS": -0.08, "HSE06, relaxed": 0.32}, {"member": "cell 4, site 62 (Sn3Zn)", "r²SCAN": -0.37, "HSE06": -0.5, "DD-PBE0": -0.84, "HISS": -0.96}, {"member": "cell 5, site 131 (InSn2)", "r²SCAN": 0.08, "HSE06": -0.03, "DD-PBE0": -0.36, "HISS": -0.45}, {"member": "cell 5, site 149 (InSn2)"}, {"member": "cell 6, site 109 (In2Sn)", "r²SCAN": -0.45, "HSE06": -0.57, "DD-PBE0": -0.91, "HISS": -1.07, "HSE06, relaxed": -0.61}, {"member": "cell 6, site 113 (In3Sn)", "r²SCAN": -0.23, "HSE06": -0.32, "HISS": -0.75, "HSE06, relaxed": -0.34}]}, {"quantity": "the barrier of the lowest hop found at charge +1 (from H on metal to a hydroxyl), in eV"}, {"quantity": "the barrier of the lowest hop found at charge +1 (H moves among the metals), in eV"}]}